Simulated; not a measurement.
{"reaction": "SiH2(NEt2)2 + NH3 → SiH2(NH2)(NEt2) + HNEt2", "what": "Exchange of NEt2 in bis(diethylamino)silane (BDEAS) with NH3, in the gas", "ligands": {"NEt2": "diethylamido", "NH2": "amido"}, "about": "Each species is calculated as one uncharged molecule in vacuum, in its lowest form found, whatever its form in a real solid, liquid or vapour. Molecules are chosen to fill series, and some have never been made.", "series": ["Exchange of X in SiH2X2 with NH3, in the gas", "Exchange of NEt2 in SiH2(NEt2)2 with a co-reactant, in the gas"], "method": {"program": "The DFT code, in Gaussian basis sets, with all electrons and scalar relativity (X2C).", "structures": "Shapes, conformers and spins were searched with the learned potential OrbMol-v2. The lowest few of each spin were then relaxed in PBE0-D3(BJ), which also gave the harmonic vibrations. That used x2c-TZVPPall on C and H, and the energies' basis on other atoms.", "energies": "Single points on those structures, each with a search for lower electronic states, in x2c-TZVPPall (quadruple zeta from K on) with added diffuse functions, and with no counterpoise correction. Open shells are unrestricted, and so is a singlet where that lowers it. Each species has the spin that is lowest in ωB97M-V, which is the main method. ωB97M(2) is a double hybrid.", "CCSD(T)": "On restricted Hartree–Fock orbitals, in x2c-TZVPPall, plus MP2's change on going to x2c-QZVPPall with added diffuse functions. Hf to Hg instead have cc-pwCVTZ-PP and cc-pwCVQZ-PP, with core potentials. The valence is correlated, with any shells just under it, and the rest is frozen. It isn't extrapolated to a complete basis.", "thermal_terms": "An ideal gas at 1 bar, of rigid rotors with PBE0-D3(BJ)'s unscaled harmonic vibrations. The entropy of modes under about 100 cm⁻¹ is damped by Grimme's formula. Only one conformer counts, so entropies and free energies of floppy molecules are rough. All the methods share these terms, and the spin–orbit shift.", "charges_and_bond_orders": "Intrinsic charges and spin populations come from the DFT code's own form of intrinsic atomic orbitals, and bond orders are Wiberg–Mayer indices in similar orbitals.", "spin_orbit_coupling": "Only degenerate radicals' first-order lowering is counted, from their PBE0 orbitals, or for a free atom from the DFT code's built-in PBE atom."}, "check_against_measurements": "This reaction counts as unchecked, as the check had too few cases like it. On 30 measured exchange enthalpies (nearly all the mean, per ligand, of replacing all of a centre's halides, methyls or hydrides with HF or water), ωB97M-V is off by a mean of 5 kJ/mol (11%), and passes the marks that were set beforehand.", "check_of_the_search": "Of 139 random reactions that were searched again, with 2.5 times the effort and other random starts, 0 of 263 species and 2 of 32 saddles came out over 4 kJ/mol lower. The largest fall in a barrier was 41 kJ/mol (13%). The reaction enthalpies moved by a mean of 0.1 kJ/mol (0.04%). That leaves out 1 whose repeat hadn't ended.", "products_less_reactants": {"enthalpy_at_298_K_kJ_per_mol": {"ωB97M-V": 2.1, "PBE0-D3(BJ)": 2.2, "r²SCAN-D4": -0.8, "ωB97M(2)": 1.8, "CCSD(T)": 3.0}, "agreement": "The 5 values leave its sign open, as at least one is within 4 kJ/mol of zero. They span 4 kJ/mol.", "its_parts_kJ_per_mol": {"ωB97M-V electronic energy": 1.8, "spin–orbit shift": 0.0, "PBE0-D3(BJ) zero-point energy": 3.7, "heating to 298 K": -3.4}, "PBE0-D3(BJ)_entropy_at_298_K_J_per_mol_K": 35, "ωB97M-V_Gibbs_energy_at_1_bar_kJ_per_mol": {"298 K": -8, "500 K": -18, "700 K": -27}, "D3(BJ)_dispersion's_part_of_PBE0's_value_kJ_per_mol": 14.5}, "barrier": {"path": "One step, in the reactant's spin, in which one molecule of the co-reactant binds to the centre, and passes a hydrogen to the leaving ligand's donor atom. No other mechanism was searched, and one may be faster. Any complex of the two reactants isn't calculated here. Where a Lewis acid meets a base such as NH3 or H2O, the barrier from their complex can be higher by 100 kJ/mol or more.", "search": "It's the lowest found in 48 tries with the learned potential OrbMol-v2, refined in PBE0-D3(BJ). Only the potential's own saddle, which lies close by, was followed downhill to both sides.", "check_against_measurements": "This kind of step is unchecked, as the check had no such case. A check on 9 measured activation energies (of β-hydride elimination from alkyls of B, Al and Ga, and of the decay of SiH4, Si2H6 and GeH4) missed its marks, as only 5 gave a saddle in PBE0. With ωB97M-V added for such saddles, 9 of the same cases give one, and ωB97M-V is off by a mean of 10 kJ/mol (6.3%), and most on Si2H6, whose saddle lies under its products. Its changes between like molecules are 83% off, and too few are clear for a verdict.", "from_the_separate_reactants_to_the_saddle_without_tunnelling": {"enthalpy_at_298_K_kJ_per_mol": {"ωB97M-V": 112.9, "PBE0-D3(BJ)": 99.2, "r²SCAN-D4": 99.5, "ωB97M(2)": 115.2, "CCSD(T)": 115.0}, "agreement": "The 5 values agree on its sign. They span 16 kJ/mol, or 14% of ωB97M-V's.", "its_parts_kJ_per_mol": {"ωB97M-V electronic energy": 118.5, "spin–orbit shift": 0.0, "PBE0-D3(BJ) zero-point energy": 0.5, "heating to 298 K": -6.1}, "PBE0-D3(BJ)_entropy_at_298_K_J_per_mol_K": -171, "ωB97M-V_Gibbs_energy_at_1_bar_kJ_per_mol": {"298 K": 164, "500 K": 198, "700 K": 232}, "D3(BJ)_dispersion's_part_of_PBE0's_value_kJ_per_mol": -15.3}, "saddle_in_PBE0-D3(BJ)": {"imaginary_wavenumber_cm⁻¹": 1302, "breaking": [{"bond": "N–H", "length_Å": 1.346, "order": 0.4}, {"bond": "Si–N", "length_Å": 1.899, "order": 0.58}], "forming": [{"bond": "N–H", "length_Å": 1.246, "order": 0.46}, {"bond": "Si–N", "length_Å": 2.032, "order": 0.44}], "moving_hydrogen's_intrinsic_charge_e": 0.3, "centre's_intrinsic_charge_e": 1.01, "atoms_Å": "Si 0.000 0.000 0.000; H -0.063 -0.841 -1.234; H 0.969 0.904 0.690; C -4.087 0.432 -0.512; C -2.792 -0.309 -0.237; N -1.777 0.523 0.418; C -2.074 0.777 1.826; C -1.396 2.026 2.350; H -4.568 0.783 0.402; H -3.905 1.298 -1.151; H -4.794 -0.224 -1.022; H -2.980 -1.202 0.369; H -2.375 -0.664 -1.182; H -3.155 0.879 1.948; H -1.768 -0.097 2.413; H -1.714 2.906 1.789; H -0.310 1.952 2.277; H -1.653 2.179 3.399; C -1.107 -3.303 1.710; C -0.068 -2.703 0.771; N 0.334 -1.354 1.087; C 0.989 -1.180 2.362; C 2.286 -1.962 2.517; H -2.006 -2.684 1.752; H -0.724 -3.397 2.728; H -1.397 -4.302 1.375; H 0.802 -3.374 0.747; H -0.466 -2.701 -0.248; H 1.211 -0.116 2.476; H 0.321 -1.436 3.199; H 2.121 -3.041 2.495; H 2.981 -1.712 1.712; H 2.762 -1.724 3.471; N -0.368 1.608 -1.187; H -1.416 1.424 -0.362; H -0.516 1.468 -2.177; H 0.224 2.417 -1.060"}}, "rates": {"method": "Transition-state theory for this one path, with no tunnelling or recrossing, for a free precursor molecule in 100 Pa of the co-reactant. It's capped where the step or its reverse would outrun the collisions of hard spheres 5 Å across. Where the two bind by over about 90 kJ/mol, most of the precursor can be held as their complex, and reacts more slowly than this. It's the forward rate alone, in the high-pressure limit, so a small molecule at a reactor's pressure can be far slower, and a surface far faster. The rates aren't checked against measurements, and an error of 10 kJ/mol changes one 8-fold at 300 °C. The methods share their entropies, whose error can be tenfold too, and isn't in the spread.", "200 °C": {"log10_of_the_rate_per_s": {"ωB97M-V": -11.4, "PBE0-D3(BJ)": -9.9, "r²SCAN-D4": -9.9, "ωB97M(2)": -11.6, "CCSD(T)": -11.6}, "spread_across_methods_in_powers_of_ten": 1.8, "in_ωB97M-V": {"set_by": "the saddle", "ΔH_kJ_per_mol": 113, "log10_of_the_prefactor_of_exp(−ΔH/RT)_per_s": 1.1}}, "300 °C": {"log10_of_the_rate_per_s": {"ωB97M-V": -9.1, "PBE0-D3(BJ)": -7.8, "r²SCAN-D4": -7.9, "ωB97M(2)": -9.3, "CCSD(T)": -9.3}, "spread_across_methods_in_powers_of_ten": 1.5, "in_ωB97M-V": {"set_by": "the saddle", "ΔH_kJ_per_mol": 114, "log10_of_the_prefactor_of_exp(−ΔH/RT)_per_s": 1.3}}, "400 °C": {"log10_of_the_rate_per_s": {"ωB97M-V": -7.5, "PBE0-D3(BJ)": -6.4, "r²SCAN-D4": -6.4, "ωB97M(2)": -7.7, "CCSD(T)": -7.6}, "spread_across_methods_in_powers_of_ten": 1.2, "in_ωB97M-V": {"set_by": "the saddle", "ΔH_kJ_per_mol": 114, "log10_of_the_prefactor_of_exp(−ΔH/RT)_per_s": 1.4}}}, "species": [{"species": "SiH2(NEt2)2", "name": "bis(diethylamino)silane (BDEAS)", "formula": "C8H22N2Si", "spin": "singlet", "starts_relaxed": {"by the learned potential": 52, "by DFT, until clearly higher": 2}, "in_PBE0-D3(BJ)": {"bonds_to_the_centre": [{"ligand": "H", "count": 2, "distances_Å": {"Si–H": 1.49}, "bond_order": 0.89, "relaxed_force_constant_N_per_m": 271, "ligand's_intrinsic_charge_e": -0.17}, {"ligand": "NEt2", "count": 2, "distances_Å": {"Si–N": 1.713}, "bond_order": 0.87, "relaxed_force_constant_N_per_m": 434, "ligand's_intrinsic_charge_e": -0.34}], "angles_degrees": {"H–Si–H": [111], "H–Si–N": [103, 113], "N–Si–N": [114]}, "centre's_charge_e": {"intrinsic": 1.03, "Bader": 2.95}, "dipole_moment_D": 1.05, "highest_filled_level_eV": -6.03, "orbital_gap_eV": 5.82, "zero_point_energy_kJ_per_mol": 778.3, "entropy_at_298_K_J_per_mol_K": 522, "strongest_harmonic_infrared_bands_[cm⁻¹,km/mol]": [[910, 231], [1062, 138], [1230, 157], [2179, 277], [3122, 179]], "atoms_Å": "Si 0.000 0.000 0.000; H 0.528 0.168 -1.383; H 0.442 1.119 0.882; C -3.096 -1.973 0.169; C -2.506 -0.857 -0.678; N -1.709 0.091 0.076; C -2.436 1.086 0.834; C -3.022 2.205 -0.013; H -2.301 -2.560 0.630; H -3.730 -1.576 0.965; H -3.709 -2.641 -0.441; H -1.877 -1.298 -1.458; H -3.308 -0.331 -1.210; H -3.237 0.604 1.408; H -1.754 1.517 1.572; H -3.709 1.821 -0.769; H -2.229 2.751 -0.527; H -3.578 2.910 0.610; C 0.701 -3.621 -0.845; C 1.429 -2.373 -0.369; N 0.629 -1.520 0.482; C 0.399 -1.985 1.835; C 1.604 -1.835 2.751; H -0.181 -3.351 -1.429; H 0.372 -4.241 -0.009; H 1.353 -4.233 -1.472; H 2.353 -2.665 0.146; H 1.744 -1.790 -1.237; H -0.444 -1.424 2.251; H 0.073 -3.033 1.825; H 2.460 -2.403 2.383; H 1.902 -0.787 2.821; H 1.374 -2.196 3.756"}}, {"species": "NH3", "name": "ammonia", "formula": "H3N", "smiles": "N", "spin": "singlet"}, {"species": "SiH2(NH2)(NEt2)", "name": "amino(diethylamino)silane", "formula": "C4H14N2Si", "spin": "singlet", "starts_relaxed": {"by the learned potential": 36, "by DFT, until clearly higher": 3}, "in_PBE0-D3(BJ)": {"bonds_to_the_centre": [{"ligand": "H", "count": 2, "distances_Å": {"Si–H": 1.493}, "bond_order": 0.88, "relaxed_force_constant_N_per_m": 268, "ligand's_intrinsic_charge_e": -0.18}, {"ligand": "NH2", "count": 1, "distances_Å": {"Si–N": 1.714}, "bond_order": 0.89, "relaxed_force_constant_N_per_m": 391, "ligand's_intrinsic_charge_e": -0.37}, {"ligand": "NEt2", "count": 1, "distances_Å": {"Si–N": 1.71}, "bond_order": 0.88, "relaxed_force_constant_N_per_m": 436, "ligand's_intrinsic_charge_e": -0.34}], "angles_degrees": {"H–Si–H": [109], "H–Si–N": [103, 104, 115, 116], "N–Si–N": [110]}, "centre's_charge_e": {"intrinsic": 1.07, "Bader": 2.96}, "dipole_moment_D": 0.88, "highest_filled_level_eV": -6.24, "orbital_gap_eV": 6.03, "zero_point_energy_kJ_per_mol": 480.2, "entropy_at_298_K_J_per_mol_K": 417, "strongest_harmonic_infrared_bands_[cm⁻¹,km/mol]": [[319, 101], [872, 104], [963, 297], [2166, 183], [2182, 136]], "atoms_Å": "Si 0.000 0.000 0.000; H 0.714 0.361 -1.260; H -1.256 -0.723 -0.349; N 1.184 -0.899 0.855; H 0.977 -1.373 1.717; H 1.946 -1.332 0.362; C 0.478 2.161 3.051; C 0.425 2.234 1.534; N -0.537 1.320 0.946; C -1.926 1.721 1.015; C -2.314 2.810 0.026; H 0.782 1.163 3.371; H -0.494 2.379 3.498; H 1.194 2.884 3.448; H 0.210 3.263 1.220; H 1.416 1.998 1.137; H -2.546 0.838 0.835; H -2.160 2.052 2.034; H -3.364 3.087 0.147; H -1.716 3.713 0.167; H -2.167 2.468 -1.000"}}, {"species": "HNEt2", "name": "diethylamine", "formula": "C4H11N", "smiles": "CCNCC", "spin": "singlet"}], "run_times": ["search over shapes, conformers and spins, with the learned potential OrbMol-v2, 4 runs (4 to 33 atoms): 11 to 227 s each on 4 vCPUs (AMD EPYC).", "PBE0-D3(BJ) relaxations and vibrations, in the DFT code (33 atoms): 89 s on 16 vCPUs (AMD EPYC).", "single points in four functionals, with PBE0's charges and bond orders, in the DFT code, 2 runs (33 to 37 atoms): 88 to 100 s each on 16 vCPUs (AMD EPYC).", "PBE0-D3(BJ) relaxations and vibrations, in the DFT code, 2 runs (4 to 16 atoms): 7 to 40 s each on 4 vCPUs (AMD EPYC).", "single points in four functionals, with PBE0's charges and bond orders, in the DFT code, 2 runs (4 to 16 atoms): 15 to 66 s each on 4 vCPUs (AMD EPYC).", "PBE0-D3(BJ) relaxations and vibrations, in the DFT code (21 atoms): 80 s on 8 vCPUs (AMD EPYC).", "single points in four functionals, with PBE0's charges and bond orders, in the DFT code (21 atoms): 65 s on 8 vCPUs (AMD EPYC).", "CCSD(T) in a triple-zeta basis, and MP2 in a quadruple-zeta one, in the DFT code, 2 runs (33 to 37 atoms): 51 to 59 s each on one H200.", "CCSD(T) in a triple-zeta basis, and MP2 in a quadruple-zeta one, in the DFT code (4 atoms): 3 s on 4 vCPUs (AMD EPYC).", "CCSD(T) in a triple-zeta basis, and MP2 in a quadruple-zeta one, in the DFT code, 2 runs (16 to 21 atoms): 30 to 177 s each on 16 vCPUs (AMD EPYC).", "search for the saddle point, with the learned potential OrbMol-v2 (37 atoms): 1,717 s on 4 vCPUs (AMD EPYC).", "PBE0-D3(BJ) saddle search and vibrations, in the DFT code (37 atoms): 115 s on 16 vCPUs (AMD EPYC)."]}